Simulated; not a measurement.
{"series": "The resistance of the (334)[1-10] symmetric tilt boundary in C11b conductors", "what_changes": "the conductor, and with it any crystal structure and the boundary's lowest form, such as which element lies on its plane", "about": "These values are gathered from the members' own records, and the series may have further members that aren't given here. A pair of members is compared in the methods that have both. The methods disagree on it if two put it in opposite orders, each by more than any stated margin, and it's otherwise too close to tell if one is within that margin. Signs are counted likewise. A percentage is null where the mean size is within the margin. Agreement between methods doesn't show that they're right.", "quantities": [{"quantity": "the specific resistance at 300 K, in fΩ m²", "methods_and_checks": [{"for": ["MoSi2 (C11b)"], "about": "Landauer transmission from plane-wave DFT, in r²SCAN, PBEsol and LAK (the meta-GGA of Lebeda, Aschebrock and Kümmel), across one flat, ordered boundary that r²SCAN relaxed from potentials' proposals. The resistance leaves out the perfect crystals' ballistic one. We found no usable measurement of the resistance of a boundary or fault in such a compound. On elemental metals' clean boundaries this method missed its lab check, as in earlier studies, since real polycrystals resisted up to several times as much."}, {"for": ["WSi2 (C11b)"], "about": "Landauer transmission from plane-wave DFT, in r²SCAN, PBEsol and PBEsol+SOC (with spin–orbit coupling), across one flat, ordered boundary that r²SCAN relaxed from potentials' proposals. The resistance leaves out the perfect crystals' ballistic one. We found no usable measurement of the resistance of a boundary or fault in such a compound. On elemental metals' clean boundaries this method missed its lab check, as in earlier studies, since real polycrystals resisted up to several times as much."}], "members": [{"member": "MoSi2 (C11b)", "note": "In r²SCAN, PBEsol and LAK: a crystal has few channels. In the transmission's longer slab r²SCAN leaves a force of 0.11 eV/Å on a relaxed atom.", "r²SCAN": 18.4, "PBEsol": 17.5, "LAK": 19.5}, {"member": "WSi2 (C11b)", "note": "In r²SCAN, PBEsol and PBEsol+SOC: a crystal has few channels. In the transmission's longer slab r²SCAN leaves a force of 0.10 eV/Å on a relaxed atom.", "r²SCAN": 15.7, "PBEsol": 14.7, "PBEsol+SOC": 15.3}], "agreement": {"margin": 0.02, "all methods": {"on_each_member's_sign": {"agree": 2, "disagree": 0}, "on_each_pair's_order": {"agree": 1, "disagree": 0}}, "PBEsol against r²SCAN": {"on_each_member's_sign": {"agree": 2, "disagree": 0}, "on_each_pair's_order": {"agree": 1, "disagree": 0}, "mean_difference": -0.95, "mean_absolute_difference_as_percent_of_the_mean_size": 5.6, "mean_absolute_difference_in_changes_between_members_as_percent_of_their_mean_size": 3.7}}}]}